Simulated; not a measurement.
{"formula": "YZnSn2", "space_group": "P4/nmm", "property": "surface energy and work function", "of": {"face": "(1 1 2)", "termination": "Sn, with Y2Zn2Sn2 at 0.38 Å beneath it as cut"}, "method": {"name": "r²SCAN on a slab", "program": "dft", "known_error": "In our r²SCAN tests, work functions were 0.2 eV too low on average and up to 0.7 (37 faces of 16 crystals), and five elements' mean surface energies within 21% of measurement; compounds' are untested."}, "notes": ["The surface stress is rough: in our test on one face of a metal, it went from 0.8 to 1.9 N/m with the mesh and the thickness.", "The slab is bare and stoichiometric. A learned potential (PET-OMat) chose its cut and starting positions, from which r²SCAN relaxed it. A reconstruction may have been missed, and no other thickness was tried.", "The values leave out spin–orbit coupling.", "The remaining notes are on the crystal's structure and ground state.", "r²SCAN puts grey tin, the reference for Sn, about 0.1 eV per atom too far below white tin, the metal (against the real difference in Mehl et al., arXiv:2010.07168). So a metal's formation energy can be about 0.1 eV too high for each Sn atom, as our fit to measured intermetallics also finds, with a wide scatter. That changes its energy above the hull only where elemental Sn is a competing phase."], "structure": {"origin_choice": 2, "cell": {"a": 4.334, "c": 9.9}, "sites": [["Y", "2c", 0.25, 0.25, 0.2497], ["Zn", "2a", 0.75, 0.25, 0], ["Sn", "2b", 0.75, 0.25, 0.5], ["Sn", "2c", 0.25, 0.25, 0.8224]], "relaxed_in": "r²SCAN", "starting_structure": "a calculated one from the Materials Project", "slab": {"atoms": 32, "thickness_A": 10.4, "surface_cell": {"a": 6.13, "b": 11.64, "gamma": 90.0}}}, "values": {"surface_energy_J_per_m2": 0.8, "work_function_eV": 4.03, "tensile_surface_stress_averaged_over_directions_N_per_m": 1.4, "outer_atoms_move_out_from_slab_middle_A": {"Sn": 0.11}}, "ground_state": {"method": "r²SCAN", "program": "dft", "energy_above_hull_meV_per_atom": 32, "magnetic_order": "none"}, "notes_on_the_results": {"notes": ["The cut breaks 11.2 Y–Sn (3.15 to 3.29 Å), 5.6 Y–Zn (3.29 Å), 5.6 Zn–Sn (2.79 Å), 2.8 Sn–Sn (3.06 Å) and 2.8 Zn–Zn (3.06 Å) bonds per nm², for the two new faces together."]}, "run_times": {"this_property": ["The learned potential PET-OMat, first guess at the structure, which DFT may not use (8 atoms): 16 s on 4 vCPUs (AMD EPYC).", "The learned potential PET-OMat, screening and relaxations of candidate slabs, 3 runs (at most 112 atoms): from 26 s (1 face) to 3.1 min (12 faces) on 16 vCPUs, summing to 4.1 min.", "r²SCAN relaxation in a fixed cell, 4 runs (cell with vacuum): from 24 s (16 atoms, 81 k-points, 4 steps) to 4.8 min (32 atoms, 45 k-points, 21 steps) on 16 vCPUs (Intel Xeon), summing to 7.2 min.", "r²SCAN single point, 5 runs: from 30 s (16 atoms, 637 k-points) to 48 s (32 atoms, 45 k-points, cell with vacuum) on 16 vCPUs (Intel Xeon), summing to 3.1 min.", "r²SCAN single point, 3 runs (8 atoms): from 39 s (1,183 k-points) to 2.8 min (1,125 k-points) on 4 vCPUs (Intel Xeon), summing to 4.5 min.", "Together these used 4.2 vCPU-hours.", "These runs were for 4 cuts of its faces together."]}}